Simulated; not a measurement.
{"formula": "Y2GeSe4", "space_group": "Fd-3m", "property": "band gap", "method": {"name": "HSE06, without phonons or spin–orbit coupling, but for the values that name the coupling", "program": "dft", "known_error": "In our tests on 150 semiconductors to which it gave 1 to 4 eV, HSE06 missed the measured gap by 0.3 eV on average, and was up to about 1 eV too narrow in ionic ones."}, "notes": ["HSE06's band edges were sought on its k-mesh, at points where the ground state's bands lie at or near their edges, and where its own levels pointed to a narrower gap. So a place that symmetry doesn't fix is usually taken from those bands, and is only rough.", "Coordinates of k are in the reciprocal axes of the conventional cell."], "values": {"band_gap_eV": 1.63, "gap_type": "indirect, but nearly direct", "valence_top_at": "W", "conduction_bottom_at": "near k = (0.74, 0.72, 0)", "least_direct_gap_eV": 1.65, "least_direct_gap_at": "near k = (0.74, 0.72, 0)", "band_gap_with_spin_orbit_eV": 1.59}, "structure": {"origin_choice": 2, "cell": {"a": 11.721}, "sites": [["Y", "16c", 0, 0, 0], ["Ge", "8b", 0.375, 0.375, 0.375], ["Se", "32e", 0.2434, 0.2434, 0.2434]], "relaxed_in": "r²SCAN+rVV10", "starting_structure": "a calculated one from the Open Quantum Materials Database"}, "ground_state": {"method": "r²SCAN+rVV10", "program": "dft", "energy_above_hull_meV_per_atom": 92, "band_gap_eV": 1.31, "magnetic_order": "none"}, "notes_on_the_results": {"notes": ["At their nearest, the two edges' k-points lie 0.18 Å⁻¹ apart.", "The gap with spin–orbit coupling is HSE06's, less the 0.04 eV that the coupling takes from the gap in r²SCAN on this structure."]}, "run_times": {"this_property": ["HSE06 single point with band energies (14 atoms, 4×4×4 k-mesh, bands at 1 k-point): 56 s on 16 vCPUs (AMD EPYC).", "r²SCAN single point, 2 runs (14 atoms): 9 s (3×3×3 k-mesh) and 10 s (5×5×5 k-mesh) on 4 vCPUs (AMD EPYC).", "r²SCAN single point with band energies, 5 runs (14 atoms, 3×3×3 k-mesh): from 13 s (bands at 14 k-points) to 23 s (bands at 36 k-points) on 4 vCPUs (AMD EPYC), summing to 83 s.", "r²SCAN+SOC single point with band energies (14 atoms, 3×3×3 k-mesh, with a search for the band edges over many further k-points): 14 s on 16 vCPUs (AMD EPYC).", "Together these used 25 vCPU-minutes.", "Of these, the runs added for a study of the band edges with spin–orbit coupling (methods run: r²SCAN, r²SCAN+SOC) used 11 vCPU-minutes.", "A calculation may also rest on runs that weren't added for it."]}}